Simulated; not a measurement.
{"formula": "Ta3Mo(PO4)6", "space_group": "R3", "property": "Bader charges", "method": {"name": "r²SCAN+U (U = 2.7 eV on Mo), with Bader's analysis of the density", "program": "our DFT code", "known_error": "In our tests on over 100 crystals, our DFT code's and VASP's mean charges of an element differed by 0.01 e in the median, and by about 0.3 e at most, in perchlorates, where our DFT code's match a calculation with all the electrons."}, "notes": ["Sites are numbered by element in the order of the structure's list, and are given only where an element's atoms differ by 0.05 e or more.", "A Bader charge is not an oxidation state: in a salt it's usually smaller, and in an alloy it also counts how the atoms share the space.", "Our own script averages the atoms' charges, and gives any maximum of the density on a bond between two like atoms of a non-metal or metalloid to those atoms.", "The values leave out spin–orbit coupling.", "The remaining notes are on the crystal's structure and ground state.", "The gap in r²SCAN+U may be too narrow, but a U on Mo or W can also open a gap in a crystal that is really a metal.", "r²SCAN+U can choose the wrong magnetic order, or give one to a crystal that really has none."], "caution": "The crystal's structure or ground state is in some doubt; see the notes after the results.", "structure": {"cell": {"a": 8.672, "c": 22.375}, "sites": [["Ta", "3a", 0, 0, 0], ["Ta", "3a", 0, 0, 0.215], ["Ta", "3a", 0, 0, 0.4984], ["Mo", "3a", 0, 0, 0.7141], ["P", "9b", -0.0019, 0.2821, 0.6079], ["P", "9b", 0.0044, 0.7206, 0.1066], ["O", "9b", 0.0513, 0.8473, 0.0526], ["O", "9b", 0.0593, 0.8379, 0.7677], ["O", "9b", 0.0214, 0.195, 0.5511], ["O", "9b", -0.0043, 0.1867, 0.2621], ["O", "9b", 0.1491, 0.6601, 0.8298], ["O", "9b", 0.1727, 0.4445, 0.3273], ["O", "9b", 0.1604, 0.684, 0.1145], ["O", "9b", 0.1764, 0.4571, 0.6186]], "relaxed_in": "r²SCAN+U (U = 2.7 eV on Mo)", "starting_structure": "a guess, made by putting other elements into a known structure and scaling its cell"}, "values": {"mean_charges_e": {"Ta": 3.18, "Mo": 2.18, "P": 3.92, "O": -1.47}, "charges_of_unlike_sites_e": {"O1": -1.46, "O2": -1.51, "O3": -1.47, "O4": -1.45, "O5": -1.47, "O6": -1.51, "O7": -1.44, "O8": -1.44}, "mean_basin_volumes_Å3": {"Ta": 8.9, "Mo": 12.5, "P": 2.8, "O": 16.4}}, "ground_state": {"method": "r²SCAN+U", "program": "our DFT code", "energy_above_hull_meV_per_atom": 0, "magnetic_order": "ferromagnetic", "kind_of_order_is_decided_in_this_method": false}, "notes_on_the_results": {"notes": ["The basins leave out 8% of the cell, where the density is under 0.001 electrons per bohr³.", "The remaining notes are on the crystal's structure and ground state.", "The magnetic order is undecided, since the lowest states are too close to rank with confidence. The spins lie 8.7 Å or more apart and hardly couple, so they would be paramagnetic at all but the lowest temperatures."]}, "run_times": {"this_property": ["Our DFT code, r²SCAN+U single point with Bader charges (34 atoms, 98 k-points, spin-polarised): 70 s on 16 vCPUs (AMD EPYC)."]}}